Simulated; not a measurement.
{"formula": "Ca5VO6", "space_group": "C2/m", "property": "Raman spectrum", "method": {"name": "harmonic modes at Γ, from force constants by displacements in r²SCAN+U, and Raman tensors by perturbation theory in PBEsol, with Placzek's formula for a powder's areas at 532 nm and 300 K, off resonance", "program": "The DFT code, with our own scripts for the modes, their symmetries and their areas", "known_error": "In our tests on 11 magnets with a gap, ten of them with a U, half of 62 measured Raman lines were met within 1.2%, and nine in ten within 3.8%."}, "notes": ["Strongest means of largest area. Widths aren't calculated, and a narrow line may stand taller.", "At third order the DFT code takes a magnet only in a GGA without a U, whose gap is usually far too narrow, and the response may then be several times too large. So the lines' areas, the permittivity and any longitudinal frequency are unsettled, and nothing that rests on them counts as a value.", "Only a few kinds of bond are examined in naming a mode's motion, so it may also stretch others.", "Scattering by magnons is left out.", "The remaining notes are on the crystal's structure and ground state.", "In our tests on oxides, the gap in r²SCAN with a U missed measured ones by 0.5 eV on average, and was about as often too wide as too narrow.", "r²SCAN+U can choose the wrong magnetic order, or give one to a crystal that really has none."], "caution": "Some of these results are doubtful; see the notes after them.", "structure": {"cell": {"a": 5.77, "b": 9.994, "c": 5.762, "beta": 109.48}, "sites": [["Ca", "2a", 0, 0, 0], ["Ca", "4g", 0, 0.3354, 0], ["Ca", "4h", 0, 0.167, 0.5], ["V", "2d", 0, 0.5, 0.5], ["O", "4i", 0.2591, 0, 0.7425], ["O", "8j", 0.2426, 0.339, 0.7448]], "relaxed_in": "r²SCAN+U (U = 1 eV on V)", "starting_structure": "a calculated one from the Alexandria database"}, "values": {"lines_allowed_by_symmetry": 15, "strongest_line_cm-1": null, "strongest_line_percent_of_area": null, "strongest_line_efficiency_1e-9_per_cm_per_sr": null, "total_efficiency_1e-9_per_cm_per_sr": null, "lines": [{"frequency_cm-1": 202, "symmetry": "Bg", "area_percent_of_strongest": null, "kinetic_energy_and_motion": "Ca 99%"}, {"frequency_cm-1": 229, "symmetry": "Bg", "area_percent_of_strongest": null, "kinetic_energy_and_motion": "Ca 97%"}, {"frequency_cm-1": 252, "symmetry": "Ag", "area_percent_of_strongest": null, "kinetic_energy_and_motion": "Ca 96%"}, {"frequency_cm-1": 277, "symmetry": "Bg", "area_percent_of_strongest": null, "kinetic_energy_and_motion": "Ca 92%"}, {"frequency_cm-1": 291, "symmetry": "Bg", "area_percent_of_strongest": null, "kinetic_energy_and_motion": "O 90%; stretches V–O antisymmetrically"}, {"frequency_cm-1": 299, "symmetry": "Ag", "area_percent_of_strongest": null, "kinetic_energy_and_motion": "Ca 51%, O 49%"}, {"frequency_cm-1": 315, "symmetry": "Ag", "area_percent_of_strongest": null, "kinetic_energy_and_motion": "Ca 50%, O 50%"}, {"frequency_cm-1": 321, "symmetry": "Bg", "area_percent_of_strongest": null, "kinetic_energy_and_motion": "Ca 85%"}, {"frequency_cm-1": 358, "symmetry": "Bg", "area_percent_of_strongest": null, "kinetic_energy_and_motion": "O 99%; turns VO₆ groups"}, {"frequency_cm-1": 363, "symmetry": "Ag", "area_percent_of_strongest": null, "kinetic_energy_and_motion": "O 98%; turns VO₆ groups"}, {"frequency_cm-1": 372, "symmetry": "Bg", "area_percent_of_strongest": null, "kinetic_energy_and_motion": "O 91%; turns VO₆ groups"}, {"frequency_cm-1": 386, "symmetry": "Bg", "area_percent_of_strongest": null, "kinetic_energy_and_motion": "O 93%; bends VO₆ groups"}, {"frequency_cm-1": 411, "symmetry": "Ag", "area_percent_of_strongest": null, "kinetic_energy_and_motion": "O 100%; stretches V–O symmetrically"}, {"frequency_cm-1": 433, "symmetry": "Ag", "area_percent_of_strongest": null, "kinetic_energy_and_motion": "O 99%; bends VO₆ groups"}, {"frequency_cm-1": 493, "symmetry": "Ag", "area_percent_of_strongest": null, "kinetic_energy_and_motion": "O 100%; bends VO₆ groups"}], "optical_modes_by_where_symmetry_allows_them": {"Raman": "7Ag + 8Bg", "infrared": "7Au + 11Bu"}, "mean_electronic_permittivity_in_PBEsol": null}, "ground_state": {"method": "r²SCAN+U", "program": "dft", "energy_above_hull_meV_per_atom": 28, "magnetic_order": "antiferromagnetic"}, "notes_on_the_results": {"notes": ["By the unsettled areas, the line of largest area, at 411 cm⁻¹ and of symmetry Ag, has an efficiency of 6506 × 10⁻⁹ per cm and steradian, and 78% of the area of all the lines. Together, they have 8322 × 10⁻⁹ per cm and steradian.", "In the vibration at 411 cm⁻¹, with the largest move of an atom taken as 0.1 Å, the first-order changes of length include +0.08 to +0.09 Å for V–O (2.28 to 2.29 Å long) and −0.09 to +0.03 Å for Ca–O (2.34 to 2.44 Å long, and changing most at 2.44).", "For the three strongest lines by the unsettled areas, the sites with at least 15% of the kinetic energy are: O2 (73%) and O1 (27%) in the Ag line at 411 cm⁻¹; O2 (62%) and O1 (37%) in the Ag line at 493 cm⁻¹; O2 (68%) and O1 (31%) in the Ag line at 433 cm⁻¹. An element's sites are numbered in the structure's order.", "With a least direct gap of only 1.23 eV in PBEsol, the Raman strengths are rough, and in our test a gap of 1.2 eV gave ZnO the wrong strongest line. They grow fast as a gap narrows, so any error in the gap shows in them, and a laser of 2.33 eV that is near the real gap, or above it, gives other strengths, by resonance.", "A separate calculation of its harmonic spectrum, by frozen waves, found no imaginary mode at its own wavevectors.", "The remaining notes are on the crystal's structure and ground state.", "The lowest calculated mixture of competing phases rests on the fitted energy of V, with which that metal's compounds are usually off by 0.1 eV for each of its atoms, and seldom by over 0.3. Alloys and other metal-rich compounds of V are left out in r²SCAN+U, and one of them might lower the mixture."]}, "run_times": {"this_property": ["r²SCAN+U finite-difference Γ-point phonons with their ground state (24 atoms, 48 k-points, spin-polarised): 29 min on 16 vCPUs (AMD EPYC).", "PBEsol single point (24 atoms, 30 k-points, spin-polarised): 21 s on 4 vCPUs (Intel Xeon).", "PBEsol single point (24 atoms, 147 k-points, spin-polarised): 15 s on 16 vCPUs (AMD EPYC).", "PBEsol DFPT Raman tensors and χ⁽²⁾ with their ground state (24 atoms, 36 k-points, 96-point k-mesh for the field's response in a reduced basis, spin-polarised): 37 min on 16 vCPUs (AMD EPYC).", "PBEsol single point with band energies, 3 runs (24 atoms, 147 k-points, spin-polarised): from 20 s (bands at 29 k-points) to 34 s (bands at 92 k-points) on 16 vCPUs, summing to 79 s.", "Together these used 18 vCPU-hours."]}}